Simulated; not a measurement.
{"formula": "C8H12MnN10O2", "space_group": "Cc", "property": "band gap and magnetic moments under pressure", "method": {"name": "r²SCAN+rVV10, from cells of slightly less and more volume with the shape and atoms relaxed, at 0 K", "program": "dft", "known_error": "In our tests of r²SCAN on nine mostly stiff crystals without moments, the gap's dE/d ln V was on average 1.0 eV from the measured one and its dE/dP 7 meV per GPa, though a soft crystal's error per GPa can be many times that, and those tests say nothing of a magnet's slopes."}, "notes": ["The remaining notes are on the crystal's structure and ground state.", "Without a U, the gap in r²SCAN+rVV10 of a compound with moments on an open d shell can be several times too narrow.", "r²SCAN+rVV10 can choose the wrong magnetic order, or give one to a crystal that really has none."], "caution": "The crystal's structure or ground state is in some doubt; see the notes after the results.", "structure": {"cell": {"a": 9.279, "b": 18.164, "c": 8.326, "beta": 114.25}, "sites": [["Mn", "4a", 0.0005, 0.1328, -0.0015], ["C", "4a", 0.0081, 0.0165, 0.6979], ["C", "4a", 0.0159, 0.442, 0.8331], ["C", "4a", 0.1566, 0.445, 0.7819], ["C", "4a", 0.2856, 0.4909, 0.913], ["C", "4a", 0.2929, 0.2326, 0.2844], ["C", "4a", 0.3386, 0.1778, 0.7339], ["C", "4a", 0.3508, 0.2274, 0.5959], ["C", "4a", 0.4854, 0.1809, 0.907], ["O", "4a", 0.2927, 0.4416, 0.3954], ["O", "4a", 0.3971, 0.2919, 0.6287], ["N", "4a", 0.0619, 0.0521, 0.2105], ["N", "4a", 0.0894, 0.0549, 0.8453], ["N", "4a", 0.1823, 0.0551, 0.3712], ["N", "4a", 0.1993, 0.0074, 0.951], ["N", "4a", 0.2079, 0.2069, 0.1216], ["N", "4a", 0.2255, 0.2573, 0.0126], ["N", "4a", 0.304, 0.1967, 0.4339], ["N", "4a", 0.3169, 0.3093, 0.1052], ["N", "4a", 0.3625, 0.2959, 0.2783], ["N", "4a", 0.3881, 0.4532, 0.0541], ["H", "4a", 0.0112, 0.2624, 0.4527], ["H", "4a", 0.0882, 0.3426, 0.3934], ["H", "4a", 0.0489, 0.4152, 0.9609], ["H", "4a", 0.1212, 0.4707, 0.6529], ["H", "4a", 0.2001, 0.3895, 0.7762], ["H", "4a", 0.2368, 0.1974, 0.7566], ["H", "4a", 0.2639, 0.1424, 0.4184], ["H", "4a", 0.3127, 0.1215, 0.6842], ["H", "4a", 0.3659, 0.3974, 0.0622], ["H", "4a", 0.4186, 0.0884, 0.2344], ["H", "4a", 0.4644, 0.1495, 1.0069], ["H", "4a", 0.4721, 0.0028, 0.3394]], "relaxed_in": "r²SCAN+rVV10", "starting_structure": "a measured one from the Crystallography Open Database"}, "values": {"gap_slope_with_pressure_meV_per_GPa": -118, "gap_slope_with_log_volume_eV": 1.61, "least_direct_gap_slope_with_log_volume_eV": 1.61, "log_moment_slope_with_log_volume": 0.01, "hydrostatic_bulk_modulus_GPa": 13.6}, "ground_state": {"method": "r²SCAN+rVV10", "program": "dft", "energy_above_hull_meV_per_atom": 203, "band_gap_eV": 2.67, "magnetic_order": "antiferromagnetic"}, "notes_on_the_results": {"notes": ["With 2% less and more volume (steps of 0.02 in ln V), and the shape and atoms relaxed, in the same magnetic order, the pressure changes by +0.29 and −0.25 GPa, which is a bulk modulus of 13.6 GPa. Each 1% of volume changes a by 0.75%, b by −0.12% and c by 0.64%, and the angles too.", "The r²SCAN+rVV10 gap changes by −31 meV when squeezed and by +33 meV when stretched, so dE/d ln V is 1.61 eV and dE/dP is −118.4 meV per GPa.", "The gap stays direct, so the least direct gap has nearly the same slope.", "The integral of the spin density's size, which is 0.15 μB per atom, changes by −0.02% when squeezed and by +0.02% when stretched, so d ln m/d ln V is 0.01.", "The remaining notes are on the crystal's structure and ground state.", "Its volume ends 7% smaller than in the measured structure from which it began."]}, "run_times": {"this_property": ["r²SCAN+rVV10 relaxation in a fixed cell, 7 runs (66 atoms, 64 k-points, spin-polarised): from 3.6 min (4 steps) to 8.1 min (11 steps) on 16 vCPUs (AMD EPYC), summing to 42 min.", "r²SCAN+rVV10 single point with band energies, 3 runs (66 atoms, 64 k-points, spin-polarised): from 1.9 min (bands at 42 k-points) to 2.3 min (bands at 66 k-points) on 16 vCPUs (AMD EPYC), summing to 6.3 min.", "Together these used 13 vCPU-hours."]}}